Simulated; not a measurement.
{"formula": "MgZnMnSiO6", "space_group": "Cmce", "property": "Bader charges", "method": {"name": "r²SCAN+U (U = 1.7 eV on Mn), with Bader's analysis of the density", "program": "our DFT code", "known_error": "In our tests on over 100 crystals, our DFT code's and VASP's mean charges of an element differed by 0.01 e in the median, and by about 0.3 e at most, in perchlorates, where our DFT code's match a calculation with all the electrons."}, "notes": ["Sites are numbered by element in the order of the structure's list, and are given only where an element's atoms differ by 0.05 e or more.", "A Bader charge is not an oxidation state: in a salt it's usually smaller, and in an alloy it also counts how the atoms share the space.", "Our own script averages the atoms' charges, and gives any maximum of the density on a bond between two like atoms of a non-metal or metalloid to those atoms.", "The remaining notes are on the crystal's structure and ground state.", "In our tests on oxides, the gap in r²SCAN with a U missed measured ones by 0.5 eV on average, and was about as often too wide as too narrow.", "r²SCAN+U can choose the wrong magnetic order, or give one to a crystal that really has none."], "caution": "The crystal's structure or ground state is in some doubt; see the notes after the results.", "structure": {"cell": {"a": 5.898, "b": 8.234, "c": 17.515}, "sites": [["Mg", "8c", 0.25, 0.25, 0], ["Zn", "8e", 0.25, 0.1148, 0.25], ["Mn", "8f", 0, 0.0142, 0.5839], ["Si", "8f", 0, 0.1312, 0.8469], ["O", "8d", 0.2938, 0, 0], ["O", "8f", 0, 0.2244, 0.5767], ["O", "8f", 0, 0.2438, 0.4191], ["O", "8f", 0, 0.2585, 0.2698], ["O", "16g", 0.2302, 0.0166, 0.8445]], "relaxed_in": "r²SCAN+U (U = 1.7 eV on Mn)", "starting_structure": "a calculated one from the Materials Project"}, "values": {"mean_charges_e": {"Mg": 1.75, "Zn": 1.34, "Mn": 1.98, "Si": 3.31, "O": -1.4}, "charges_of_unlike_sites_e": {"O1": -1.17, "O2": -1.17, "O3": -1.62, "O4": -1.49, "O5": -1.46}, "mean_basin_volumes_Å3": {"Mg": 4.4, "Zn": 10.2, "Mn": 7.2, "Si": 2.9, "O": 13.6}}, "ground_state": {"method": "r²SCAN+U", "program": "our DFT code", "energy_above_hull_meV_per_atom": 100, "magnetic_order": "ferromagnetic", "kind_of_order_is_decided_in_this_method": false}, "notes_on_the_results": {"notes": ["The remaining notes are on the crystal's structure and ground state.", "The magnetic order is undecided, since the lowest states are too close to rank with confidence.", "The gap depends on the order: in r²SCAN+U and on the same k-points, another state, with opposed spins and no net moment, has a gap that is 0.27 eV wider."]}, "run_times": {"this_property": ["Our DFT code, r²SCAN+U single point with Bader charges (40 atoms, 128 k-points, spin-polarised): 74 s on 16 vCPUs (AMD EPYC)."]}}